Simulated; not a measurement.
{"formula": "PdSiSe3", "space_group": "C2/m", "property": "lattice thermal conductivity", "of": {"temperature_K": 600}, "method": {"name": "the phonons' Boltzmann equation with three-phonon, four-phonon and isotope scattering, and wave-like tunnelling between branches, on forces from r²SCAN+rVV10", "program": "The DFT code, phono3py 4.13 and FourPhonon 1.3, with our own scripts for the force constants", "known_error": "In our test of r²SCAN+rVV10 near 300 K on 14 crystals of layers or chains, and none of molecules, it was typically a factor of 1.4 from the measured value, and mostly too high."}, "notes": ["The crystal is taken as perfectly ordered, and any mixing of its elements on one kind of site, as in a solid solution, would usually lower the conductivity, and greatly if their masses differ widely.", "The conductivity is a mean over directions, for the perfect lattice as it is at 0 K, whether or not that survives to this temperature.", "The force constants were fitted to the forces in 142 randomly displaced supercells, with Born charges found by perturbation theory with r²SCAN.", "Across weak bonds the value is the least sure: in three layered crystals, other random supercells moved it by 11 to 24%, and the ratio of the best direction to the worst by up to 37%.", "The strongest bonds set the cubic forces' share, which says little of a loosely held atom.", "The carriers' medians are weighted by the heat that each mode carries, and that of the free path needn't be the product of the other two. These medians follow whichever modes still carry the heat, so more scattering can raise them.", "The carriers' speed along a direction is only its part that way, and the figures that name no direction are of the mean.", "Branches are counted from the lowest at each wavevector.", "The phonons' mesh has 1,190 wavevectors, and a listed mode's share of the heat is that of all its equivalent wavevectors together. The modes nearest Γ also stand for the longer waves that the mesh misses, so their shares, and those of the lowest frequencies, depend on the mesh. The four-phonon rates are sampled at random, so the lifetime and share of a mode that is scattered mostly that way can be far off.", "Tunnelling between branches is in the conductivity, and is left out of the shares of the heat and of the medians.", "An element's sites are numbered in the order in which the structure lists them.", "Wavevectors q are in the reciprocal axes of the conventional cell.", "The remaining notes are on the crystal's structure and ground state.", "The gap in r²SCAN+rVV10 is typically 20 to 30% too narrow, by our tests."], "values": {"conductivity_W_per_m_K": 4.0, "conductivity_by_axis_W_per_m_K": {"a": 0.5, "b": 11, "c": 0.62}, "isotopically_pure_conductivity_W_per_m_K": 4.1, "conductivity_in_100_nm_grains_W_per_m_K": 3.1, "conductivity_by_axis_within_one_100_nm_grain_W_per_m_K": {"a": 0.39, "b": 8.4, "c": 0.48}, "frequency_below_which_heat_is_carried_in_100_nm_grains_cm-1": {"50%": 60, "90%": 131}, "percent_of_heat_by_the_lowest_three_branches_in_100_nm_grains": 42, "lattice_thermal_diffusivity_mm2_per_s": 2.3, "isochoric_heat_capacity_MJ_per_m3_K": 1.69, "heat_carriers": {"median_free_path_nm": 18, "median_speed_km_per_s": 2.1, "median_lifetime_ps": 8.2, "percent_of_heat_capacity_that_carries_half_the_heat": 3.7}, "heat_carriers_along_the_best_direction": {"median_speed_km_per_s": 2.2, "median_lifetime_ps": 7.5, "percent_of_heat_capacity_that_carries_half_the_heat": 3.5}, "heat_carriers_along_the_worst_direction": {"median_speed_km_per_s": 0.88, "median_lifetime_ps": 13, "percent_of_heat_capacity_that_carries_half_the_heat": 0.34}, "frequency_below_which_heat_is_carried_cm-1": {"50%": 57, "90%": 127}, "percent_of_heat_by_frequency_cm-1": {"0 to 20": 8, "20 to 40": 24, "40 to 60": 23, "60 to 80": 10, "80 to 100": 12, "100 to 120": 9, "120 to 140": 5, "140 to 160": 3, "over 160": 5}, "percent_of_heat_by_branch": {"1": 13, "2": 21, "3": 15, "4": 7, "5": 7, "6": 5, "7 to 30": 33}, "modes_that_carry_the_most_heat": [{"branch": 3, "at": "q = (1/5, 1/17, 0)", "equivalent_wavevectors": 4, "frequency_cm-1": 27, "speed_km_per_s": 4.2, "lifetime_ps": 27, "percent_of_heat": 1.4}, {"branch": 3, "at": "q = (0, 1/17, 0)", "equivalent_wavevectors": 2, "frequency_cm-1": 26, "speed_km_per_s": 4.4, "lifetime_ps": 36, "percent_of_heat": 1.3}, {"branch": 3, "at": "q = (1/5, 1/17, −1/7)", "equivalent_wavevectors": 4, "frequency_cm-1": 28, "speed_km_per_s": 4.2, "lifetime_ps": 21, "percent_of_heat": 1.0}, {"branch": 3, "at": "q = (0, 1/17, 1/7)", "equivalent_wavevectors": 4, "frequency_cm-1": 29, "speed_km_per_s": 4.0, "lifetime_ps": 18, "percent_of_heat": 0.8}, {"branch": 3, "at": "q = (2/5, 1/17, −1/7)", "equivalent_wavevectors": 4, "frequency_cm-1": 30, "speed_km_per_s": 3.7, "lifetime_ps": 16, "percent_of_heat": 0.5}, {"branch": 3, "at": "q = (2/5, 1/17, 0)", "equivalent_wavevectors": 4, "frequency_cm-1": 30, "speed_km_per_s": 3.6, "lifetime_ps": 17, "percent_of_heat": 0.5}, {"branch": 3, "at": "q = (1/5, 1/17, 1/7)", "equivalent_wavevectors": 4, "frequency_cm-1": 30, "speed_km_per_s": 3.6, "lifetime_ps": 15, "percent_of_heat": 0.5}, {"branch": 2, "at": "q = (0, 1/17, 0)", "equivalent_wavevectors": 2, "frequency_cm-1": 11, "speed_km_per_s": 2.4, "lifetime_ps": 39, "percent_of_heat": 0.4}], "heat_capacity_weighted_anharmonic_linewidth_percent_of_frequency": 1.9, "cubic_forces_at_classical_thermal_displacements_percent_of_harmonic": 23, "four_phonon_percent_of_heat_carrying_phonons_scattering": 21, "tunnelling_percent_of_conductivity": 2}, "structure": {"cell": {"a": 14.609, "b": 3.579, "c": 9.484, "beta": 105.62}, "sites": [["Pd", "4i", 0.1099, 0, 0.4716], ["Si", "4i", 0.4145, 0, 0.1965], ["Se", "4i", 0.1286, 0, 0.9604], ["Se", "4i", 0.3211, 0, 0.3549], ["Se", "4i", 0.4241, 0, 0.7116]], "relaxed_in": "r²SCAN+rVV10", "starting_structure": "a calculated one, made by putting other elements into a structure from the Materials Project or the Crystallography Open Database and relaxing it with the learned potential PET-OMat"}, "ground_state": {"method": "r²SCAN+rVV10", "program": "dft", "energy_above_hull_meV_per_atom": 0, "magnetic_order": "none"}, "notes_on_the_results": {"notes": ["The conductivity would be 46% higher without four-phonon scattering, and 18% lower in the relaxation-time approximation. The rise without four-phonon scattering is more than those collisions' share suggests, partly since it rests on modes with little other scattering, which are sampled coarsely.", "Our own correction for the longest sound waves, which phono3py's mesh samples poorly, gives 4% of the conductivity.", "The grains' walls are taken to scatter every phonon. The conductivity in grains includes 0.10 W/(m K) of tunnelling, which was calculated again with the walls' scattering added to the modes' widths. The values by axis within one grain include tunnelling.", "By the fitted force constants, the lowest optical mode at Γ is 35 cm⁻¹, with 73% of its kinetic energy on Se (38% on Se3 and 31% on Se2) and 25% on Pd; and the lowest mode of the waves that double the cell, at the zone-boundary point q = (1, 0, 0), is 15 cm⁻¹, moving the atoms mostly along c, with 64% of its kinetic energy on Se (22% on Se1 and 21% on Se3) and 29% on Pd. Under 40 cm⁻¹ the fit can be off by tens of cm⁻¹, and can hide a weak instability. A mode can be low because its atoms are heavy, so these shares needn't show which atom is held most loosely.", "A separate calculation of its harmonic spectrum, by frozen waves, found no imaginary mode at its own wavevectors."]}, "run_times": {"this_property": ["Drawing of randomly displaced supercells: 2 s on 4 vCPUs (AMD EPYC).", "r²SCAN+rVV10 single point, 128 runs: from 10 s (40 atoms, 2×2×2 k-mesh) to 38 s (50 atoms, 18 k-points) on 16 vCPUs (AMD EPYC), summing to 37 min.", "r²SCAN+rVV10 single point, 18 runs (30 atoms, 2×2×2 k-mesh): 28 to 38 s each on 4 vCPUs (AMD EPYC), summing to 9.4 min.", "r²SCAN DFPT permittivity and Born charges with their ground state (10 atoms, 120 k-points, further k-points of its own for the field's response): 46 s on 16 vCPUs (AMD EPYC).", "phono3py and FourPhonon, phonon Boltzmann transport with three-phonon scattering and randomly sampled four-phonon processes, after a fit of force constants to given forces (10 atoms, 1,190 three-phonon q-points): 8.4 min on 16 vCPUs (Intel Xeon).", "Together these used 13 vCPU-hours."]}}